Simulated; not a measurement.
{"formula": "Cu2Al2TeS3", "space_group": "C2", "property": "self-trapping of a carrier as a small polaron", "of": {"carrier": "electron"}, "method": {"name": "r²SCAN supercell at one k-point, searched from several distortions in PBEsol, with the carrier's self-interaction avoided by taking its energy from an orbital of the distorted, neutral cell and its forces from a run with a twentieth of it, and corrected for the cell's size", "program": "VASP 6.6.1, with our DFT code for the permittivities, and pydefect 0.10.1 for the correction", "known_error": "In 34 cases in oxides and halides, of which only three were free holes, it agreed with measurement on whether a carrier traps itself."}, "notes": ["A starting distortion around a single atom was calculated for Cu and Al, and for no other element.", "The values leave out spin–orbit coupling.", "The remaining notes are on the crystal's structure and ground state.", "r²SCAN puts Cu's and Ag's filled d levels too high, so such a compound's gap is typically 0.6 to 1.1 eV too narrow, and can close."], "values": {"trapping_energy_eV": 0.0}, "structure": {"cell": {"a": 12.073, "b": 5.477, "c": 5.485, "beta": 116.09}, "sites": [["Cu", "4c", 0.1373, 0, 0.8612], ["Al", "4c", 0.1321, 0.5441, 0.4006], ["Te", "2a", 0, 0.2658, 0], ["S", "2b", 0, 0.7727, 0.5], ["S", "4c", 0.25, 0.2785, 0.7402]], "relaxed_in": "r²SCAN", "starting_structure": "a calculated one from the Open Quantum Materials Database"}, "ground_state": {"method": "r²SCAN", "program": "our DFT code", "energy_above_hull_meV_per_atom": 46, "magnetic_order": "none"}, "notes_on_the_results": {"notes": ["The supercell has 48 atoms, and its images lie 10.2 Å apart. In that cell, at one mean-value k-point, away from Γ, VASP relaxed three starting distortions with PBEsol, in which none bound the electron, and then the likeliest of them with r²SCAN. In r²SCAN, at that k-point, the undistorted cell's lowest empty orbital is 39% on Cu, 34% on S, 20% on Al and 7% on Te, counting only what lies within spheres about the atoms, which would miss much of it if it is s-like. The electron's level is the energy of the lowest empty orbital of the distorted, neutral cell.", "A localised electron is only metastable, and costs 0.35 eV more than a free one at the conduction-band bottom. So the trapping energy is given as 0. Its level lies 0.59 eV below that edge, and the distortion costs 0.94 eV.", "28% of its orbital is on one Cu, with 12% on one Al and 17% in all on two S nearby. The Cu's 3 bonds to S, of 2.31 to 2.34 Å, lengthen by between 0.04 and 0.08 Å, and its bond to Te, of 2.56 Å, lengthens by 0.39 Å. The Cu moves 0.58 Å relative to those neighbours. Of the atoms that hold it, one Al and one Cu close from 3.53 to 2.56 Å.", "These energies already include pydefect's correction for the cell's small size, mostly for the ions' polarisation beyond it. It lowers the electron's energy by 0.08 eV and deepens its level by 0.14 eV, but those parts depend on the supercell, and only the totals belong to the crystal. The correction uses a high-frequency permittivity of 6.7 to 6.8 by axis, and a static permittivity of 8.5 to 9.1 by axis."]}, "run_times": {"this_property": ["Our DFT code, r²SCAN single point (8 atoms, 60 k-points): 9 s on 4 vCPUs (AMD EPYC).", "Our DFT code, r²SCAN DFPT Γ-point phonons, permittivity and Born charges with their ground state (8 atoms, 96 k-points, further k-points of its own for the field's response): 49 s on 16 vCPUs (AMD EPYC).", "pydefect, finite-size charge corrections, 2 runs: 2 to 3 s each on 4 vCPUs."]}}